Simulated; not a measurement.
{"material": "amorphous B₄₆Si₃₁Zr₂₃ oxide", "family": "silicate glasses and oxynitrides", "design": {"base": "B", "second": "Si", "second_percent": 31, "third": "Zr", "third_percent": 23, "fourth": null, "fourth_percent": 0, "nitrogen": 0}, "nominal_atomic_percent": {"B": 16.61, "O": 63.9, "Si": 11.19, "Zr": 8.3}, "method": "One cell of this glass, which learned potentials quenched from the melt and DFT then relaxed. One cell's values scatter about the glass's. Springs kept the hot anions from pairing. So fast a quench leaves more disorder than a real glass has, and the composition may really crystallise or unmix. VASP then calculated the cells in r²SCAN+rVV10 at one k-point, without spin. A cell counts as relaxed if no force is over 0.15 eV/Å. A learned potential proposes how the ions follow a strain or a field, and directions in which it slides are pinned. That can leave one cell's modulus a fifth too high. The moduli are Voigt's averages, an upper bound. Neighbours are counted within 1.32 times the cation's usual distance to its three nearest anions, and their means are over the cations. The mean bond length averages each kind of bond's median. The formation energy is from the elements' crystals and molecules, whose runs had their own cutoff and k-meshes, with no correction. The electrons' responses are plain r²SCAN's. The spectrum is of independent electrons on a finer mesh, with the empty bands raised by HSE06's shift. Tauc's line is fitted where α is 30,000 to 200,000 per cm, and no gap is given where it ends well below the cells' lowest transitions. The index is at 633 nm, from ε∞ in a finite field, with that spectrum's dispersion.", "check_against_measurements": {"summary": "Against measurements on dense films and bulk glasses of oxides and oxynitrides, this method's mean error, and its root-mean-square error in a change, were: density 1% low and 5% (45 cases); Young's modulus 18% low and 21% (29 cases); index 1% high and 3% (34 cases); dielectric constant κ 3% low and 37% (76 cases); Tauc gap 13% low and 23% (31 cases, and 1 with no value). Over amorphous materials of all sorts, they were 1% high and 2% for 50 bond lengths, and 1% high and 13% for 53 coordination numbers. No formation energy or thermal conductivity was compared.", "properties": {"density": {"bar": "met", "least_change_taken_as_resolved": "12%"}, "Young's modulus": {"bar": "missed, with an error in a change of 21% (23% among films), against a bar of 11% and 64% for predicting no change", "least_change_taken_as_resolved": "26%"}, "refractive index": {"bar": "missed, with an error in a change of 4.1% among films, against a bar of 3.5% and 19% for predicting no change", "least_change_taken_as_resolved": "7%"}, "dielectric constant κ": {"bar": "missed, with an error in a change of 37% (45% among films), against a bar of 15% and 90% for predicting no change", "least_change_taken_as_resolved": "57%"}, "Tauc gap": {"bar": "missed, with an error in a change of 23%, against a bar of 9% and 39% for predicting no change", "least_change_taken_as_resolved": "26%"}, "mean bond length": {"bar": "missed, with an error in a change of 2.7% among films, against a bar of 2% and 22% for predicting no change", "least_change_taken_as_resolved": "4%"}, "mean coordination number": {"bar": "missed, with an error in a change of 13% (15% among films), against a bar of 10% and 69% for predicting no change", "least_change_taken_as_resolved": "17%"}}}, "atoms_in_the_cell": {"B": 16, "O": 62, "Si": 11, "Zr": 8}, "density_g_per_cm3": 2.809, "youngs_modulus_gpa": 60.677, "mean_coordination": 4.057, "mean_bond_length_angstrom": 1.71, "formation_energy_ev_per_atom": -2.928, "bulk_modulus_gpa": 35.835, "shear_modulus_gpa": 24.913, "failures": [], "structure_from_the_learned_potential": {"cubic_cell_side_angstrom": 10.925, "positions_angstrom": {"B": [[3.893, 0.23, 3.028], [0.376, 9.012, 8.563], [7.521, 8.03, 10.69], [1.477, 2.297, 7.376], [2.877, 7.197, 7.027], [9.918, 2.396, 8.413], [7.491, 8.258, 3.854], [1.247, 6.585, 8.764], [10.646, 5.168, 4.408], [4.835, 8.282, 8.101], [10.046, 7.525, 4.458], [6.212, 3.19, 9.871], [10.32, 2.775, 3.97], [8.089, 2.198, 2.851], [4.864, 1.564, 4.98], [7.053, 1.567, 5.986]], "O": [[8.608, 9.368, 7.148], [8.859, 8.287, 4.314], [2.098, 3.319, 7.895], [9.152, 10.263, 2.259], [7.676, 8.577, 1.0], [9.078, 6.066, 2.361], [8.155, 8.687, 9.633], [5.697, 10.114, 10.907], [0.601, 2.294, 4.182], [0.345, 3.24, 10.664], [7.006, 10.809, 8.576], [0.565, 10.529, 1.007], [2.56, 0.174, 2.578], [0.316, 8.102, 4.165], [10.575, 9.942, 9.282], [4.483, 8.019, 0.986], [2.127, 9.741, 5.091], [6.902, 2.858, 6.421], [7.321, 1.084, 2.909], [5.887, 5.66, 1.567], [5.112, 3.085, 9.134], [1.017, 5.195, 3.995], [4.619, 5.806, 9.923], [4.658, 2.88, 5.09], [1.731, 3.481, 1.968], [3.245, 5.517, 2.55], [6.654, 7.226, 3.587], [1.989, 1.348, 6.541], [3.054, 7.919, 3.634], [4.944, 10.719, 2.403], [0.782, 7.816, 9.086], [6.951, 2.082, 10.161], [4.879, 4.702, 6.956], [4.066, 7.835, 7.05], [2.263, 1.521, 0.322], [9.34, 1.919, 3.451], [6.715, 4.316, 10.452], [7.746, 3.376, 2.371], [9.073, 1.323, 8.672], [9.645, 3.656, 8.769], [2.842, 3.984, 10.501], [10.249, 7.775, 0.674], [2.476, 6.402, 8.122], [6.168, 8.419, 7.817], [6.432, 4.76, 4.672], [8.278, 0.156, 0.035], [10.559, 10.853, 5.178], [7.059, 9.542, 3.681], [6.907, 6.891, 10.396], [9.869, 4.037, 4.282], [3.855, 0.859, 4.29], [5.94, 0.891, 5.46], [8.25, 0.91, 5.915], [0.617, 5.459, 9.128], [4.249, 8.633, 9.27], [2.996, 9.974, 0.147], [0.743, 5.842, 1.535], [2.041, 7.206, 5.972], [0.068, 1.93, 7.668], [9.615, 5.304, 10.873], [9.949, 6.242, 4.921], [0.546, 9.355, 7.263]], "Si": [[1.725, 5.004, 2.523], [10.538, 4.449, 9.882], [2.077, 0.068, 0.968], [7.45, 9.272, 8.259], [5.715, 3.905, 5.864], [10.142, 6.261, 1.162], [1.879, 8.222, 4.705], [1.846, 3.076, 0.383], [4.379, 9.206, 10.785], [5.928, 5.676, 10.806], [7.755, 0.864, 9.61]], "Zr": [[8.803, 10.732, 4.093], [4.486, 7.029, 2.637], [9.831, 9.649, 0.401], [10.039, 10.762, 7.162], [1.657, 0.665, 4.757], [6.85, 10.386, 1.622], [7.363, 5.225, 2.97], [3.716, 4.415, 8.71]]}}, "structure_relaxed_by_dft": {"cubic_cell_side_angstrom": 10.921, "positions_angstrom": {"B": [[3.891, 0.215, 3.038], [0.383, 9.017, 8.553], [7.528, 8.014, 10.692], [1.471, 2.279, 7.393], [2.871, 7.19, 7.025], [9.899, 2.399, 8.422], [7.488, 8.265, 3.857], [1.237, 6.581, 8.774], [10.632, 5.175, 4.408], [4.842, 8.268, 8.092], [10.037, 7.527, 4.464], [6.182, 3.175, 9.876], [10.318, 2.773, 3.979], [8.108, 2.204, 2.813], [4.872, 1.557, 4.98], [7.065, 1.567, 5.995]], "O": [[8.623, 9.366, 7.144], [8.857, 8.294, 4.316], [2.09, 3.319, 7.889], [9.175, 10.26, 2.255], [7.657, 8.573, 1.004], [9.109, 6.084, 2.388], [8.158, 8.682, 9.632], [5.695, 10.124, 10.887], [0.61, 2.303, 4.204], [0.331, 3.23, 10.658], [6.999, 10.792, 8.563], [0.57, 10.528, 0.997], [2.562, 0.173, 2.573], [0.313, 8.098, 4.153], [10.581, 9.962, 9.273], [4.503, 8.023, 0.981], [2.138, 9.734, 5.083], [6.899, 2.858, 6.44], [7.322, 1.1, 2.862], [5.901, 5.659, 1.575], [5.074, 3.081, 9.139], [1.002, 5.215, 3.974], [4.624, 5.812, 9.928], [4.663, 2.876, 5.11], [1.712, 3.485, 1.97], [3.255, 5.51, 2.536], [6.659, 7.227, 3.585], [1.976, 1.316, 6.568], [3.039, 7.904, 3.616], [4.939, 10.678, 2.415], [0.76, 7.812, 9.076], [6.914, 2.059, 10.152], [4.876, 4.714, 6.964], [4.068, 7.815, 7.046], [2.265, 1.527, 0.322], [9.352, 1.914, 3.433], [6.698, 4.294, 10.463], [7.791, 3.398, 2.339], [9.051, 1.328, 8.681], [9.627, 3.666, 8.763], [2.821, 4.006, 10.506], [10.235, 7.783, 0.655], [2.465, 6.401, 8.122], [6.179, 8.398, 7.817], [6.434, 4.749, 4.67], [8.266, 0.152, 0.034], [10.565, 10.852, 5.17], [7.058, 9.55, 3.674], [6.938, 6.862, 10.395], [9.861, 4.034, 4.293], [3.86, 0.866, 4.288], [5.959, 0.888, 5.451], [8.27, 0.923, 5.922], [0.609, 5.453, 9.139], [4.253, 8.622, 9.262], [2.996, 9.973, 0.14], [0.76, 5.857, 1.51], [2.03, 7.207, 5.971], [0.058, 1.925, 7.689], [9.604, 5.3, 10.889], [9.941, 6.246, 4.94], [0.56, 9.362, 7.25]], "Si": [[1.726, 5.015, 2.511], [10.52, 4.448, 9.885], [2.081, 0.071, 0.966], [7.459, 9.257, 8.25], [5.719, 3.908, 5.877], [10.148, 6.273, 1.162], [1.872, 8.216, 4.695], [1.833, 3.079, 0.386], [4.38, 9.205, 10.771], [5.935, 5.669, 10.812], [7.734, 0.853, 9.605]], "Zr": [[8.814, 10.733, 4.08], [4.496, 7.031, 2.638], [9.831, 9.661, 0.388], [10.048, 10.77, 7.164], [1.651, 0.663, 4.765], [6.829, 10.38, 1.618], [7.382, 5.224, 2.979], [3.695, 4.432, 8.715]]}}, "run_times": ["melt and quench on the learned potential PET-MAD-S 1.6 (with VASP's single points, to correct its pressure), 6 runs (97 atoms): 2,841 to 3,114 s each on 4 vCPUs (Intel Xeon).", "r²SCAN+rVV10 relaxation in VASP, 6 runs (97 atoms): 246 to 377 s each on 16 vCPUs (AMD EPYC, Intel Xeon).", "r²SCAN response to a field in VASP, 4 runs (97 atoms): 883 to 1,540 s each on 16 vCPUs (Intel Xeon).", "r²SCAN response to a field in VASP (again, by damped steps, as the Born charges had missed their sum rule), 3 runs (97 atoms): 1,080 to 2,720 s each on 16 vCPUs (AMD EPYC, Intel Xeon).", "r²SCAN+rVV10 force constants in VASP, 4 runs (97 atoms): 456 to 765 s each on 16 vCPUs (AMD EPYC, Intel Xeon).", "r²SCAN+rVV10 elastic constants in VASP, 5 runs (97 atoms): 722 to 1,010 s each on 16 vCPUs (AMD EPYC, Intel Xeon).", "HSE06 levels in VASP, 4 runs (97 atoms): 101 to 162 s each on 16 vCPUs (AMD EPYC, Intel Xeon).", "r²SCAN optical spectrum in VASP, 4 runs (97 atoms): 413 to 705 s each on 16 vCPUs (AMD EPYC, Intel Xeon).", "r²SCAN+rVV10 elastic constants in VASP, with no result: 1,069 s on 16 vCPUs (AMD EPYC)."]}